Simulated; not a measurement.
{"formula": "AgHg2AlTe4", "space_group": "I-42m", "property": "point defect", "of": {"defect": "N on Te's site"}, "method": {"name": "DD-RSH-CAM supercell at one k-point, with the atoms held where r²SCAN+rVV10 left them after a search in PBEsol, and corrected for its size", "program": "VASP 6.6.1, with our DFT code for the band gap and the permittivities, and pydefect 0.10.1 for the correction", "known_error": "Four deep acceptors' levels were 0.4 to 1.2 eV deeper than measured."}, "notes": ["Charges from +1 to −1 were calculated, in a supercell of 48 atoms whose images lie 11.9 Å apart. There, at one mean-value k-point, away from Γ, VASP relaxed ten defect structures with PBEsol, and then, with r²SCAN+rVV10, the best at each charge that the defect held. A relaxation stops, often at its first step in the second functional, once it is predicted to gain under 4 meV more in the first or 8 meV in the second, and that gain is counted. One that runs out of steps may have up to 50 meV left. The size correction (after Kumagai and Oba) uses a static permittivity of 14.5 to 18.3 by axis.", "VASP then ran DD-RSH-CAM on four of the defect's structures and on the perfect cell, with the atoms held. Those are the states that were stable in r²SCAN or might become so, and the hybrid hasn't tested any other charge. The valence-band top is the perfect cell's highest level, moved by r²SCAN's step from its k-point to the true top, and the gap of 1.2 eV is DD-RSH-CAM's by our DFT code. These values leave out spin–orbit coupling, which narrows the ground state's gap by 0.21 eV. DD-RSH-CAM's share of exact exchange falls from 100% at short range to 10% at long range, which is the inverse of the crystal's electronic permittivity, and is half way between at 0.4 Å.", "Only the nearest neighbours are listed, so longer bonds may be left out.", "A shallow level's depth isn't the hybrid's own, since the model takes its mass and permittivity from the study in r²SCAN.", "The remaining notes are on the crystal's structure and ground state.", "The ground state's two gaps alone don't show whether spin–orbit coupling has inverted the bands.", "r²SCAN+rVV10 puts Cu's and Ag's filled d levels too high, so such a compound's gap is typically 0.6 to 1.1 eV too narrow, and can close.", "With spin–orbit coupling a gap in r²SCAN+rVV10 is usually too narrow, unless the bands are inverted, so it needn't be nearer the real one than the gap without."], "caution": "Some of these results are doubtful; see the notes after them.", "structure": {"cell": {"a": 6.433, "c": 12.531}, "sites": [["Ag", "2a", 0, 0, 0], ["Hg", "4d", 0, 0.5, 0.25], ["Al", "2b", 0, 0, 0.5], ["Te", "8i", 0.2401, 0.2401, 0.3834]], "relaxed_in": "r²SCAN+rVV10", "starting_structure": "a calculated one from the Alexandria database"}, "values": {"host_band_gap_eV": 1.21, "stable_charges": [0, -1], "transition_levels": [{"charges": "0/-1", "above_valence_band_eV": 0.02, "below_conduction_band_eV": 1.19, "kind": "shallow acceptor"}]}, "ground_state": {"method": "r²SCAN+rVV10", "program": "our DFT code", "energy_above_hull_meV_per_atom": 2, "magnetic_order": "none"}, "notes_on_the_results": {"notes": ["As the Fermi level rises through the gap, the defect's charge goes from 0 to −1. (0/−1) is shallow: no deeper state of its hole was found, and a hydrogen-like model with a calculated band mass of 0.48 free-electron masses binds it by roughly 0.023 eV. No positive state was found to be stable in the gap (though the crossing (+1/−1) lies only 0.01 eV inside the valence band).", "Counting from the valence-band top, the study from r²SCAN+rVV10's energies, in HSE06's gap of 1.0 eV, has (0/−1) shallow, about 0.023 eV from the valence-band top by a hydrogen-like model.", "At a charge of −1, it has 1 Al at 1.83 Å, 2 Hg at 2.22 Å and 1 Ag at 2.27 Å, where Te had 1 Al at 2.63 Å, 1 Ag at 2.78 Å and 2 Hg at 2.82 Å, and lies 0.3 Å off the site, and one Ag atom has moved 0.7 Å towards the defect's site.", "At a charge of 0, DD-RSH-CAM leaves a force of 0.8 eV/Å, net of any in the perfect cell, on an atom of a localised state that misses being stable by 0.08 eV, so that state might gain up to some tenths of an eV by relaxing.", "These further numbers aren't settled. Another state at a charge of 0 isn't counted, since some of the charge is in a band. If it is counted, then by DD-RSH-CAM's own states, at +1, 0 and −1, (0/−1) lies 0.05 eV above the valence-band top. The energy of so spread a hole depends on the cell. At its one k-point, the perfect crystal's highest filled level lies 0.15 eV below the valence-band top, and the hole gains up to 0.15 eV by exchange with itself."]}, "run_times": {"this_property": ["Our DFT code, r²SCAN DFPT permittivity and Born charges with their ground state (8 atoms, 147 k-points, further k-points of its own for the field's response): 45 s on 16 vCPUs (AMD EPYC).", "Our DFT code, RPA@r²SCAN dielectric matrix at one q-point with its ground state (8 atoms, 4 k-points, 1,082 empty bands, 150 eV screening cutoff): 28 s on 16 vCPUs (AMD EPYC).", "Our DFT code, DD-RSH-CAM single point (8 atoms, 75 k-points): 78 s on 16 vCPUs (AMD EPYC).", "Our DFT code, DD-RSH-CAM's screened stand-in single point with band energies (8 atoms, 75 k-points, bands at 2 k-points): 1.7 min on 16 vCPUs (AMD EPYC).", "Our DFT code, r²SCAN single point, 2 runs (8 atoms): 5 s (32 k-points) and 15 s (147 k-points) on 4 vCPUs (AMD EPYC).", "Our DFT code, r²SCAN single point with band energies, 3 runs (8 atoms): from 11 s (75 k-points, bands at 4 k-points) to 24 s (5×5×5 k-mesh, bands at 61 k-points) on 4 vCPUs (AMD EPYC), summing to 50 s.", "Our DFT code, HSE06 single point with band energies (8 atoms, 75 k-points, bands at 2 k-points): 68 s on 16 vCPUs (AMD EPYC).", "Our DFT code, HSE06 single point (8 atoms, 75 k-points): 53 s on 16 vCPUs (AMD EPYC).", "Our DFT code, r²SCAN DFPT Γ-point phonons, permittivity and Born charges with their ground state (8 atoms, 147 k-points, further k-points of its own for the field's response): 84 s on 16 vCPUs (AMD EPYC).", "pydefect, finite-size charge corrections, 11 runs: 2 to 3 s each on 4 vCPUs (AMD EPYC), summing to 27 s.", "Its runs, timed or not, include those on the perfect crystal, and the semilocal search for the defect's structures."]}}